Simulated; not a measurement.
{"formula": "Sb2Te2Se", "space_group": "R-3m", "property": "point defect", "of": {"defect": "Se on Te's site"}, "method": {"name": "r²SCAN+rVV10 supercell at one k-point, searched from several starting structures in PBEsol, corrected for its size, and set against HSE06's band edges", "program": "VASP 6.6.1, with our DFT code for the band edges and the permittivity, and pydefect 0.10.1 for the correction", "known_error": "This sort of defect wasn't checked systematically, but donors' levels deeper than 0.1 eV were 0.4 eV from measured ones on average, and anion vacancies' 0.6 eV; formation energies were 0.5 eV off for Schottky and Frenkel pairs, nearly all in halides, and a like calculation of neutral oxygen vacancies was 0.8 eV off."}, "notes": ["An electron that might trap itself beside it wasn't sought. Only the nearest neighbours are listed, so longer bonds may be left out.", "The remaining notes are on the crystal's structure and ground state.", "The ground state's two gaps alone don't show whether spin–orbit coupling has inverted the bands.", "Without spin–orbit coupling, a narrow gap in r²SCAN+rVV10 of a compound of Sb, Te, Hg or Tl can be too wide as well as too narrow.", "With spin–orbit coupling a gap in r²SCAN+rVV10 is usually too narrow, unless the bands are inverted, so it needn't be nearer the real one than the gap without."], "caution": "Some of these results are doubtful; see the notes after them.", "values": {"host_band_gap_eV": 0.35, "stable_charges": [0], "transition_levels": [], "formation_energy_with_fermi_level_at_valence_band_top_eV": {"0": 0.05}, "formation_energy_with_fermi_level_in_mid_gap_eV": 0.05, "growth_for_these_energies": {"favours_the_defect": "most", "chemical_potentials_from_elements_at_0_K_eV": {"Se": -0.23, "Te": 0.0}, "in_equilibrium_with": ["solid Sb₂Se₃ from the Materials Project"]}, "opposite_growth": {"chemical_potentials_from_elements_at_0_K_eV": {"Se": -0.34, "Te": 0.0}, "in_equilibrium_with": ["solid Sb₂Te₃ from the Materials Project"], "adds_to_formation_energy_eV": 0.12}}, "structure": {"cell": {"a": 4.199, "c": 30.499}, "sites": [["Sb", "6c", 0, 0, 0.3919], ["Te", "6c", 0, 0, 0.218], ["Se", "3a", 0, 0, 0]], "relaxed_in": "r²SCAN+rVV10", "starting_structure": "a measured one from the Crystallography Open Database"}, "ground_state": {"method": "r²SCAN+rVV10", "program": "our DFT code", "energy_above_hull_meV_per_atom": 0, "magnetic_order": "none"}, "notes_on_the_results": {"notes": ["Charges from +2 to −2 were calculated, in a supercell of 50 atoms whose images lie 11.1 Å apart. There, at one mean-value k-point, away from Γ, VASP relaxed 13 defect structures with PBEsol, and then, with r²SCAN+rVV10, the best at each charge that the defect held. A relaxation stops, often at its first step in the second functional, once it is predicted to gain under 4 meV more in the first or 8 meV in the second, and that gain is counted. One that runs out of steps may have up to 50 meV left. The size correction (after Kumagai and Oba) uses a static permittivity of 20 to 151 by axis, from our DFT code's perturbation theory with r²SCAN. That functional gives this crystal a direct gap of only 0.21 eV, so the permittivity is a rough one, from a coarse k-mesh that avoids the points of high symmetry.", "Aligned by the mean electrostatic potential, HSE06's valence-band top lies 0.12 eV below r²SCAN+rVV10's, and its conduction-band bottom 0.06 eV above r²SCAN+rVV10's, whose gap is 0.16 eV with the supercell's settings. These values leave out spin–orbit coupling, which narrows the ground state's gap by 0.11 eV. Unless it is said below, a deep level stays put while those edges move, so its depth changes by that edge's shift.", "The defect is neutral at every Fermi level, with no level in the gap.", "At a charge of 0, it has 3 Sb at 2.80 Å, where Te had 3 Sb at 2.98 Å, and lies 0.3 Å off the site.", "The remaining notes are on the crystal's structure and ground state.", "Learned potentials relaxed some other structures of this formula and put them higher, and DFT didn't calculate them, so one may still be lower."]}, "run_times": {"this_property": ["Our DFT code, r²SCAN single point, 2 runs (5 atoms): 6 s (100 k-points) and 8 s (338 k-points) on 4 vCPUs (AMD EPYC).", "Our DFT code, r²SCAN single point with band energies, 4 runs (5 atoms): from 3 s (121 k-points, bands at 4 k-points) to 10 s (169 k-points, bands at 88 k-points) on 4 vCPUs (AMD EPYC), summing to 22 s.", "Our DFT code, HSE06 single point with band energies, 4 runs (5 atoms, 100 k-points): from 37 s (bands at 3 k-points) to 56 s (bands at 4 k-points) on 16 vCPUs (AMD EPYC), summing to 3.1 min.", "Our DFT code, r²SCAN DFPT permittivity and Born charges with their ground state (5 atoms, 64 k-points): 3.5 min on 4 vCPUs (AMD EPYC).", "Our DFT code, r²SCAN DFPT Γ-point phonons with their ground state (5 atoms, 64 k-points): 4.2 min on 4 vCPUs (AMD EPYC).", "pydefect, finite-size charge corrections, 12 runs: 2 to 3 s each on 4 vCPUs (AMD EPYC), summing to 33 s.", "Its runs, timed or not, include those on the perfect crystal, and any on an element, but not those behind its hull of competing phases."]}}